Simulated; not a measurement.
{"formula": "Sr2PdSi", "space_group": "Amm2", "property": "plasma frequency and Fermi velocity", "method": {"name": "r²SCAN", "program": "The DFT code and BoltzTraP2 26.3.1", "known_error": "In our tests on 28 metals, its plasma frequencies missed the measured ones by 13% in the median and were mostly too high, most of all in the magnets Fe and FeSn, at 1.7 and 2.6 times the measured."}, "notes": ["BoltzTraP2 interpolated the bands from 808 irreducible k-points. The sums over the Fermi surface are at 300 K, without spin–orbit coupling. The plasma frequency is Drude's, unscreened. All electrons are taken to have one mean free path λ, which isn't calculated. Correlations that make electrons heavier are left out."], "caution": "The crystal's structure or ground state is in some doubt; see the notes after the results.", "structure": {"cell": {"a": 4.492, "b": 4.85, "c": 10.496}, "sites": [["Sr", "2a", 0, 0, 0], ["Sr", "2b", 0.5, 0, 0.292], ["Pd", "2a", 0, 0, 0.6899], ["Si", "2b", 0.5, 0, 0.6033]], "relaxed_in": "r²SCAN", "starting_structure": "a calculated one from the Alexandria database"}, "values": {"plasma_frequency_eV": 2.9, "rms_fermi_velocity_1e5_m_per_s": 4.18, "resistivity_times_mean_free_path_1e-16_ohm_m2": 28.1, "lowest_plasma_frequency_eV": 1.3, "highest_plasma_frequency_eV": 4.54, "resistivity_times_mean_free_path_along_best_axis_1e-16_ohm_m2": 13.5, "resistivity_times_mean_free_path_along_worst_axis_1e-16_ohm_m2": 91.7}, "ground_state": {"method": "r²SCAN", "program": "dft", "energy_above_hull_meV_per_atom": 37, "magnetic_order": "none"}, "notes_on_the_results": {"notes": ["The plasma frequency is 4.54 eV along a, 1.72 along b and 1.30 along c, with a root mean square of 2.90. On their own k-mesh, these sums have 0.53 states per eV and atom at the Fermi level.", "The resistivity times λ is 13.5 × 10⁻¹⁶ Ω m² along a, 45.8 along b and 91.7 along c, with a harmonic mean of 28.1.", "The remaining notes are on the crystal's structure and ground state.", "Another structure of this formula, one from Alexandria in space group R3m, lies 8 meV per atom below the crystal."]}, "run_times": {"this_property": ["r²SCAN single point with band energies, 4 runs (4 atoms, 420 k-points): from 25 s (bands at 125 k-points) to 52 s (bands at 320 k-points) on 4 vCPUs (Intel Xeon), summing to 2.2 min.", "r²SCAN single point with band energies (4 atoms, 420 k-points, bands at 808 k-points): 10 s on 16 vCPUs (AMD EPYC).", "BoltzTraP2, band interpolation and Boltzmann transport, 3 runs (4 atoms, 2 bands): from 3 s (125 irreducible k-points) to 5 s (808 irreducible k-points) on 4 vCPUs (Intel Xeon), summing to 11 s.", "Together these used 12 vCPU-minutes."]}}